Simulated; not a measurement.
{"formula": "BiP3O9", "space_group": "P2_1/c", "property": "electronic permittivity and Born charges", "method": {"name": "HSE06 perturbation theory, with the ions held, on the structure from r²SCAN", "program": "dft", "known_error": "In our tests of HSE06 on 19 crystals without moments, the electronic permittivity was typically 2% from the measured one, and at worst 35% too low."}, "notes": ["The indices and the reflectance, at normal incidence, hold well below the gap and above the vibrations, and the polarisability is by Clausius and Mossotti's relation. A single permittivity is a mean over directions, and the single index and the reflectance follow from the mean electronic permittivity. The principal indices are listed lowest first, and the birefringence is their spread.", "Tensors have x along a and y in the plane of a and b, and a Born tensor is that of the atom at its site's listed position, with a row for each direction of the field. An element's sites are numbered in the structure's order.", "The structure's stability wasn't tested in HSE06.", "The values leave out spin–orbit coupling.", "The remaining notes are on the crystal's structure and ground state.", "With spin–orbit coupling a gap in r²SCAN is usually too narrow, so it needn't be nearer the real one than the gap without."], "caution": "Some of these results are doubtful; see the notes after them.", "structure": {"cell": {"a": 7.19, "b": 6.946, "c": 13.769, "beta": 93.43}, "sites": [["Bi", "4e", 0.242, 0.1366, 0.0677], ["P", "4e", 0.234, 0.6859, 0.3637], ["P", "4e", 0.2939, 0.1023, 0.3235], ["P", "4e", 0.2943, 0.6079, 0.1588], ["O", "4e", 0.0869, 0.6113, 0.4273], ["O", "4e", 0.189, 0.5946, 0.8428], ["O", "4e", 0.1978, 0.5866, 0.2602], ["O", "4e", 0.207, 0.0343, 0.5886], ["O", "4e", 0.2162, 0.1786, 0.228], ["O", "4e", 0.2838, 0.2312, 0.4083], ["O", "4e", 0.2981, 0.6863, 0.6307], ["O", "4e", 0.4299, 0.6596, 0.4032], ["O", "4e", 0.4991, 0.5302, 0.1898]], "relaxed_in": "r²SCAN", "starting_structure": "a measured one from the Crystallography Open Database"}, "values": {"electronic_permittivity": 2.92, "refractive_index": 1.71, "principal_refractive_indices": [1.689, 1.718, 1.722], "birefringence": 0.033, "reflectance_below_the_gap": 0.069, "electronic_polarisability_Å3_per_formula_unit": 16.0, "electronic_permittivity_tensor": [[2.85, 0, -0.01], [0, 2.95, 0], [-0.01, 0, 2.96]], "born_charges_e": [{"site": "Bi", "mean": 4.95, "tensor": [[4.76, 0.3, 0.12], [0.11, 4.88, -0.46], [-0.07, -0.01, 5.19]]}, {"site": "P1", "mean": 3.93, "tensor": [[3.93, 0.43, -0.68], [0.02, 3.94, -0.31], [-0.08, -0.04, 3.92]]}, {"site": "P2", "mean": 3.88, "tensor": [[3.48, -0.3, -0.12], [0.52, 4.01, 0.11], [0.39, -0.1, 4.16]]}, {"site": "P3", "mean": 3.76, "tensor": [[3.46, -0.25, 0.22], [0.45, 4.14, 0.81], [-0.32, -0.12, 3.69]]}, {"site": "O1", "mean": -2.06, "tensor": [[-3.22, -0.22, 0.67], [-0.12, -1.28, 0.54], [0.37, 0.57, -1.67]]}, {"site": "O2", "mean": -1.83, "tensor": [[-1.15, 0.34, 0.11], [0.4, -3.31, -0.47], [0.05, -0.42, -1.04]]}, {"site": "O3", "mean": -1.77, "tensor": [[-1.15, 0, 0.51], [-0.04, -1.19, -0.47], [0.44, -0.36, -2.96]]}, {"site": "O4", "mean": -1.78, "tensor": [[-1.01, 0.22, -0.22], [0.33, -2.95, 0.96], [-0.16, 0.64, -1.38]]}, {"site": "O5", "mean": -1.89, "tensor": [[-1.04, 0.1, -0.21], [0.05, -1.16, 0.28], [-0.28, 0.3, -3.46]]}, {"site": "O6", "mean": -1.82, "tensor": [[-0.94, 0.27, 0.36], [0.13, -1.63, -0.96], [0.24, -1.02, -2.9]]}, {"site": "O7", "mean": -1.77, "tensor": [[-0.91, -0.23, -0.11], [-0.04, -3.15, -0.52], [-0.01, -0.61, -1.25]]}, {"site": "O8", "mean": -1.86, "tensor": [[-3.21, 0.1, -0.48], [0.23, -1.09, 0.17], [-0.52, 0.14, -1.27]]}, {"site": "O9", "mean": -1.74, "tensor": [[-2.99, 0.04, -0.19], [0.13, -1.21, 0.08], [-0.06, 0.12, -1.02]]}]}, "ground_state": {"method": "r²SCAN", "program": "dft", "energy_above_hull_meV_per_atom": 0, "magnetic_order": "none"}, "notes_on_the_results": {"notes": ["Those differ slightly, which adds to the error of any difference between the runs, and can by itself fail a check.", "The field's k-mesh was a little too coarse. So HSE06's response is corrected by two thirds of the change that r²SCAN shows from that mesh to a converged one, since HSE06's electronic permittivity changed by about that share in our tests. Uncorrected, the mean electronic permittivity is 2.90.", "The remaining notes are on the crystal's structure and ground state.", "The ground state's band edges weren't searched for again with spin–orbit coupling, so its gap with that may be too wide.", "Without spin–orbit coupling, a wide gap in r²SCAN of an oxide of Bi is typically within about 10% of the measured edge of absorption."]}, "run_times": {"this_property": ["HSE06 single point (52 atoms, 4 k-points): 41 s on 16 vCPUs (AMD EPYC).", "HSE06 DFPT permittivity and Born charges with their ground state (52 atoms, 4 k-points): 23 min on 16 vCPUs (AMD EPYC).", "r²SCAN DFPT permittivity and Born charges with their ground state (52 atoms, 4 k-points): 2.3 min on 16 vCPUs (AMD EPYC).", "r²SCAN DFPT permittivity and Born charges with their ground state (52 atoms, 18 k-points, further k-points of its own for the field's response): 31 s on 16 vCPUs (AMD EPYC).", "Together these used 7.0 vCPU-hours."]}}